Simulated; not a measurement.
{"formula": "YCuGeSe3", "space_group": "Cmcm", "property": "relaxed structure and formation energy", "method": {"name": "r²SCAN", "program": "dft", "known_error": "On layered and molecular crystals in our tests, it missed measured formation enthalpies by 0.09 eV per atom on average, and without dispersion forces made volumes 4% too large. Its competing phases and elements may have used any of our builds. Put on one zero, their energies agreed within 0.13 meV per atom in nine of ten, but about one magnetic run in fifty ended in another state."}, "notes": ["A learned potential took the relaxation's first steps, and DFT finished it. No distortion of lower symmetry was looked for, except any that an order of spins or orbitals brings, so the crystal may be unstable against one.", "The hull is built from a list of measured and predicted phases of these elements, in the same method. Most of those were relaxed by a learned potential and then loosely by DFT, which in a few left the potential's cell as it was.", "In our tests the cohesive energies of 22 transition metals missed by 0.4 eV per atom on average, and a compound carries its elements' errors in proportion.", "A label such as Se1 counts that element's sites, in the structure's order.", "Our list of phases has no other structure of this formula, so none was compared.", "r²SCAN puts Cu's and Ag's filled d levels too high, so such a compound's gap is typically 0.6 to 1.1 eV too narrow, and can close."], "caution": "Some of these results are doubtful; see the notes after them.", "values": {"formation_energy_eV_per_atom": -0.923, "energy_above_hull_meV_per_atom": 146, "cohesive_energy_eV_per_atom": 4.17, "band_gap_eV": 0.51, "gap_is_direct": false, "least_direct_gap_eV": 0.63, "density_g_per_cm3": 5.43, "volume_Å3_per_atom": 23.54, "magnetic_order": "none", "dimensions_of_bonding": 2, "is_polar": false, "nearest_neighbours_Å": {"Cu–Se": 2.45, "Ge–Se": 2.83, "Y–Se": 2.86}, "neighbours": {"Y": "6 Se at 2.86 Å [YSe₆ octahedron, angles 86 to 94°]", "Cu": "4 Se (2 at 2.45 and 2 at 2.47 Å) and 2 Ge at 2.85 Å [CuSe₄ tetrahedron, angles 104 to 112°]", "Ge": "4 Se at 2.83 Å and 2 Cu at 2.85 Å [GeSe₄, all to one side, with angles of 87, 88 and 155°]", "Se1": "2 Cu at 2.47 Å (104° apart) and 2 Y at 2.86 Å", "Se2": "1 Cu at 2.45 Å, 2 Ge at 2.83 Å and 2 Y at 2.86 Å"}, "shortest_distances_of_other_pairs_Å": {"Y–Cu": 3.35, "Y–Ge": 3.72, "Y–Y": 3.9, "Cu–Cu": 3.9, "Ge–Ge": 3.9}, "lowest_mixture_of_other_formulas": [{"formula": "Cu5Ge2Se7", "space_group": "C2", "share_of_atoms": 0.467, "formation_energy_eV_per_atom": -0.311, "structure_is_by_analogy": true}, {"formula": "Y2Se3", "space_group": "Fddd", "share_of_atoms": 0.417, "formation_energy_eV_per_atom": -2.198, "structure_is_from": "the Materials Project"}, {"formula": "Ge", "share_of_atoms": 0.092}, {"formula": "GeSe2", "space_group": "P2_1/c", "share_of_atoms": 0.025, "formation_energy_eV_per_atom": -0.317, "structure_is_from": "the Materials Project"}], "energy_above_that_mixture_meV_per_atom": 146}, "structure": {"cell": {"a": 3.896, "b": 13.548, "c": 10.702}, "sites": [["Y", "4a", 0, 0, 0], ["Cu", "4c", 0, 0.4633, 0.25], ["Ge", "4c", 0, 0.8096, 0.25], ["Se", "4c", 0, 0.075, 0.25], ["Se", "8f", 0, 0.3544, 0.0673]], "relaxed_in": "r²SCAN", "before_relaxation": {"source": "a calculated one from the Open Quantum Materials Database", "space_group": "Cmcm", "cell": {"a": 3.912, "b": 13.16, "c": 10.511}, "sites": [["Y", "4a", 0, 0, 0], ["Cu", "4c", 0, 0.475, 0.25], ["Ge", "4c", 0, 0.7774, 0.25], ["Se", "4c", 0, 0.0923, 0.25], ["Se", "8f", 0, 0.3524, 0.0732]]}}, "notes_on_the_results": {"notes": ["With a gap as narrow as this crystal's, r²SCAN can put the wrong valley lowest, as it does in Ge.", "The crystal's relaxation moved far from the starting structure.", "Through its 6 Se, Y shares edges with 2 Y, 4 Cu and 2 Ge, and corners with 2 Y (Y–Se–Y 138°) and 4 Ge. Through its 4 Se, Cu shares edges with 4 Y and 2 Ge, and corners with 2 Cu (Cu–Se–Cu 104°). Through its 4 Se, Ge shares edges with 2 Y, 2 Cu and 2 Ge, and corners with 4 Y.", "The strongest bonds, judged by their lengths, form layers, and the shortest contact between those is Se–Se at 3.72 Å.", "The formation energy is relative to hcp Y (ferromagnetic in r²SCAN, unlike the real metal; the moments lower that metal by about 40 meV per Y atom), fcc Cu, diamond Ge and trigonal Se.", "No moments survive from a start with parallel spins.", "The band gap is indirect, from the zone-boundary point k = (0, 1, 0) to a point near k = (0.28, 1, 0). The least direct gap lies at a point near k = (0, 0.76, 0). Here k is in the reciprocal axes of the conventional cell."]}, "run_times": {"relaxation_and_ground_state": ["The learned potential PET-MAD, first guess at the structure, which DFT may not use (12 atoms): 10 s on 4 vCPUs (AMD EPYC).", "r²SCAN single point, 2 runs (12 atoms): 17 s (48 k-points, spin-polarised) and 23 s (192 k-points) on 4 vCPUs (AMD EPYC).", "r²SCAN relaxation, 2 runs (12 atoms): 10 s (180 k-points, 2 steps) and 18 s (80 k-points, 10 steps) on 16 vCPUs (AMD EPYC).", "r²SCAN single point with band energies (12 atoms, 96 k-points, bands at 100 k-points): 8 s on 16 vCPUs (AMD EPYC).", "r²SCAN single point with band energies, 2 runs (12 atoms, 96 k-points): 16 s (bands at 11 k-points) and 19 s (bands at 17 k-points) on 4 vCPUs (AMD EPYC).", "Together these used 15 vCPU-minutes."]}}